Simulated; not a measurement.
{"formula": "La8As3NSe4", "space_group": "R-3m", "property": "orbital make-up of the electronic states", "method": {"name": "r²SCAN+rVV10, with Löwdin's projections of the states", "program": "our DFT code", "known_error": "In our tests on 61 crystals, our DFT code and VASP agreed within 0.05 eV on a centre and 1 point on a share nine times in ten, but another choice of orbitals often changes a share by 10 to 60% of itself, and typically moves a centre by 0.1 eV, or by 0.3 for an early metal's d and 0.7 for a metal's p."}, "notes": ["Our DFT code projects the states on free atoms' orbitals, made orthogonal by Löwdin's method, and our own script averages over energy, so counts and shares are approximate.", "A shell's centre is the mean energy of the middle 80% of its filled states, over all its element's atoms, and its marks are the means around their 10% and 90% points. Its count includes its share of the bonds, so a formally empty shell has one too.", "What a shell has below the lowest energy that is counted, as in the 2s bands of N, O and F, is left out, so its count can be short.", "Energies are from the Fermi level, and states are counted down to −12 eV, or −17 for As 4s. A shell may have gaps between its marks, so its centre is a mean and needn't be a level. Weight in a distant band can pull a mark far out, and the centre too.", "Densities of states are of both spins, and are converged to about 5%, except beside narrow peaks and in dips. Those at the Fermi level are averaged over about 0.1 eV, so beside a steep edge they take in its tail.", "The rest of the states lies in shells that aren't named, such as most elements' outer s, or in no orbital, as between the atoms. Most metals' empty p shells aren't projected on, so their neighbours' counts and shares take in part of that weight.", "The d shell of La is wide enough to take in part of the neighbours' states, so its weight in the filled states and at the Fermi level can be too high.", "The f shell of La is empty in the free atom, so its count is mixed in from other states, and its weight in the filled states and at the Fermi level depends much on the projection.", "These states are calculated without spin–orbit coupling, which would split Se 4p."], "structure": {"cell": {"a": 8.486, "c": 21.089}, "sites": [["La", "6c", 0, 0, 0.2476], ["La", "18h", 0.1557, 0.8443, 0.5753], ["As", "9d", 0.5, 0, 0.5], ["N", "3b", 0, 0, 0.5], ["Se", "3a", 0, 0, 0], ["Se", "9e", 0.5, 0, 0]], "relaxed_in": "r²SCAN+rVV10", "starting_structure": "a calculated one from the Alexandria database"}, "values": {"filled_shells": {"La 5d": {"electrons_per_atom": 1.9, "centre_eV": -2.85, "lower_mark_eV": -6.0, "upper_mark_eV": -0.4}, "La 4f": {"electrons_per_atom": 0.2, "centre_eV": -2.34, "lower_mark_eV": -4.5, "upper_mark_eV": -0.2}, "As 4s": {"electrons_per_atom": 1.4, "centre_eV": -10.54, "lower_mark_eV": -10.6, "upper_mark_eV": -10.5}, "As 4p": {"electrons_per_atom": 3.7, "centre_eV": -2.57, "lower_mark_eV": -3.5, "upper_mark_eV": -2.2}, "N 2p": {"electrons_per_atom": 4.0, "centre_eV": -2.64, "lower_mark_eV": -3.3, "upper_mark_eV": -2.4}, "Se 4p": {"electrons_per_atom": 4.5, "centre_eV": -4.05, "lower_mark_eV": -4.8, "upper_mark_eV": -2.7}}, "states_at_the_fermi_level_per_eV_per_atom": 0.37, "mean_states_per_eV_per_atom_in_ranges_from_the_fermi_level": {"−1.5 to 0 eV": 0.17, "−0.3 to 0 eV": 0.36, "0 to 0.3 eV": 0.42, "0 to 1.5 eV": 0.71}, "shares_at_the_fermi_level_percent": {"La 5d": 76, "La 4f": 12, "Se 4p": 4, "As 4p": 3, "N 2p": 1, "the rest": 4}, "states_at_the_fermi_level_per_eV_per_atom_of_its_element": {"La 5d": 0.57, "La 4f": 0.09, "As 4s": 0.002, "As 4p": 0.066, "N 2p": 0.036, "Se 4p": 0.056}}, "ground_state": {"method": "r²SCAN+rVV10", "program": "our DFT code", "energy_above_hull_meV_per_atom": 60, "magnetic_order": "none"}, "notes_on_the_results": {"notes": ["Within 1.5 eV of the Fermi level the density of states, per eV and atom and averaged over about 0.1 eV, is highest (1.36) at the upper end of that range. Unaveraged, it is under 0.002, as in a gap or a very light band, from about −1.77 to −1.27 eV."]}, "run_times": {"this_property": ["Our DFT code, r²SCAN+rVV10 single point with density of states (16 atoms, 5×5×5 k-mesh, 10×10×10 k-mesh for the density of states): 98 s on 16 vCPUs (Intel Xeon)."]}}